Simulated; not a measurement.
{"material": "amorphous SiO₂/largely crystalline HfO₂ with an oxide layer of 75% V and 25% Sr", "family": "dipole layers between amorphous silica and largely crystalline hafnia", "design": {"dopant": "V", "codopant": "Sr", "share": 25}, "added_cations_1e14_per_cm2": {"Sr": 1.81, "V": 5.44}, "method": "Learned potentials made this structure. NEP89 quenched the two films, and PET-MAD relaxed them, and then, with every mass set to 25 u, melted the middle of the stack at 5000 K, held it at 3200 K for 4.5 ps, cooled it to 1400 K in 9 ps and then to 100 K, and relaxed it. r²SCAN at 500 eV (PAW, Γ point, dipole correction) then relaxed it for up to 12 steps, towards 0.12 eV/Å. Atoms tagged 0 stayed where the potentials put them, and those tagged 2 moved as one body. The undoped stacks' and crystalline oxides' values were calculated beforehand in the DFT code, with the same PAW files. A threshold shift is the vacuum step of a blank, which is the same stack with a layer of HfO₂, less this stack's.", "check_against_measurements": "This method missed its check: for six elements, differences between mean shifts were 0.32 V off, where 0.25 was allowed and predicting no change gives 0.44. That supports a large change's direction, and not its size. The other quantities are unchecked. Measured with Sr alone, in other stacks: the most negative of five caps of unknown dose (Kirsch et al., Applied Physics Letters, 2008), whose shifts were 0.25 to 0.6 V in size (Sivasubramani et al., VLSI Symposium 2007). No measured shift was compared for V.", "limits": "There is no silicon channel, gate metal or fixed charge, and the layer was put at the interface by hand. The potentials have no explicit long-range electrostatics. PET-MAD's energies favour large dipoles more than r²SCAN's do, so it probably exaggerates differences between layers. The slab's free faces can set its gap. The melt's height is fixed by an assumed volume for each oxide, which the added thickness mostly repeats.", "note": "This is one small glass. Its step scatters from glass to glass by 0.6 to 1.2 V, depending on the layer, so only the mean of many is a prediction. A state's shares are as the DFT code divides it among the atoms, and another division would give other shares.", "zero_of_the_shifts": "The blank only adds HfO₂ to HfO₂, which should shift nothing, yet its vacuum step lies 0.26 ± 0.05 V from that of the stack with no layer, for an unknown cause. So the zero of these shifts is unsure by about that much, and those from the blank were mostly more negative than the measured ones.", "threshold_shift_of_all_cells_V": {"mean": -0.378, "standard_error": 0.071, "cells": 126, "mean_from_the_stack_with_no_layer": -0.111}, "r2SCAN": {"vacuum_step_hafnia_less_silica_eV": -1.478, "slab_gap_eV": 1.942, "highest_filled_state_shares": {"O": 0.94, "Si": 0.05, "Hf": 0.0, "V": 0.0, "Sr": 0.01}, "lowest_empty_state_shares": {"O": 0.21, "Si": 0.0, "Hf": 0.03, "V": 0.76, "Sr": 0.0}, "threshold_shift_V": -0.466, "largest_force_left_eV_per_angstrom": 0.1, "dopants": {"Sr": {"effective_coordination_number": 5.85, "oxygen_bond_angstrom": 2.51, "share_of_its_oxygens_on_Si": 0.46, "share_of_its_oxygens_on_Hf": 0.15}, "V": {"effective_coordination_number": 3.82, "oxygen_bond_angstrom": 1.717, "share_of_its_oxygens_on_Si": 0.17, "share_of_its_oxygens_on_Hf": 0.46}}, "Si_O_Si_bridges": 44, "oxygens_on_one_Si": 8, "O_O_bonds": 0}, "structure_from_the_learned_potentials": {"cell_angstrom": [10.5, 10.5, 30.0], "elements": "O O O O O Si Si O Si Si Si Si O O O O O O Si O O O Si O Si Si O Si Si O O O O O O Si O O O O Si O O O O Si Si Si O O O Si Si Si O O O O O O O Si O O O Si O O Si Si O O Hf Hf O Hf Hf O Hf O O O O O Hf O O O O Hf O O Hf Hf Hf Hf Hf O Hf O O Hf Hf O O O O O O O O Hf O O Hf O Hf O O O O O Hf O O Hf O O O O O Hf O O O O Hf O Hf O O O Hf O O V O O V O Sr O O O O O O V V O O O V O O V Sr O O", "tags": "1110001010101101001111000100110001011100111010110101001111011100011100002121211222111211111221211111222121112222222222212111111221222111211212221111111111111111111111111", "positions_angstrom": [[7.508, 0.71, 10.036], [2.646, 0.871, 11.737], [0.26, 8.566, 12.676], [3.056, 2.138, 5.419], [9.836, 2.84, 7.712], [6.588, 8.017, 8.669], [0.728, 7.004, 12.738], [6.633, 6.939, 7.465], [2.837, 8.248, 9.476], [5.746, 5.693, 6.977], [7.212, 4.07, 12.73], [9.728, 3.36, 6.158], [9.45, 9.58, 10.558], [4.114, 1.689, 13.807], [7.892, 8.933, 8.514], [3.672, 8.484, 10.83], [4.562, 0.267, 6.587], [6.863, 2.815, 7.652], [6.39, 6.763, 11.559], [2.097, 1.561, 20.906], [7.488, 2.673, 11.919], [6.338, 7.218, 10.023], [1.737, 2.535, 6.253], [1.404, 1.349, 7.329], [3.181, 6.99, 6.832], [1.08, 6.107, 10.11], [0.522, 5.616, 8.661], [4.098, 9.515, 7.453], [9.847, 9.769, 12.109], [6.302, 9.415, 14.08], [2.936, 9.624, 8.605], [5.341, 8.984, 8.342], [10.031, 4.957, 6.283], [0.205, 0.642, 12.287], [1.696, 6.51, 6.431], [1.175, 1.525, 11.319], [1.383, 7.714, 9.926], [4.962, 6.869, 12.321], [3.284, 7.019, 8.467], [5.412, 4.876, 8.338], [4.018, 1.691, 12.156], [0.674, 1.441, 9.793], [5.831, 3.876, 13.608], [1.871, 3.975, 7.021], [3.771, 3.163, 11.542], [6.883, 3.196, 6.057], [3.707, 7.905, 12.343], [2.443, 4.095, 11.864], [3.531, 8.483, 6.33], [2.487, 4.602, 13.33], [0.426, 2.668, 5.297], [7.612, 8.68, 13.564], [5.512, 3.273, 8.452], [0.095, 1.511, 8.285], [0.125, 6.177, 11.453], [0.281, 6.326, 14.14], [2.341, 7.135, 12.727], [0.25, 4.009, 19.142], [6.562, 4.777, 5.928], [5.392, 1.007, 11.638], [8.606, 9.89, 13.119], [8.557, 10.164, 9.335], [9.449, 0.382, 8.187], [4.343, 6.039, 6.252], [8.344, 2.953, 5.45], [6.614, 1.766, 10.872], [5.811, 2.79, 9.926], [7.428, 7.797, 12.216], [0.892, 5.282, 7.123], [4.426, 1.811, 6.21], [4.299, 2.592, 7.633], [5.72, 2.302, 5.362], [7.358, 1.72, 24.273], [2.208, 0.161, 19.439], [2.106, 0.576, 24.692], [0.277, 2.642, 20.611], [3.858, 1.727, 24.272], [3.822, 9.068, 13.458], [0.284, 7.93, 20.488], [2.102, 5.83, 24.7], [0.355, 2.98, 22.694], [9.106, 8.27, 24.642], [2.13, 4.122, 20.973], [9.032, 4.117, 21.03], [3.871, 2.745, 20.588], [5.61, 0.576, 24.696], [0.94, 1.609, 18.663], [0.599, 9.748, 16.187], [9.827, 2.692, 16.653], [7.418, 8.142, 20.648], [9.126, 9.18, 21.052], [0.353, 5.505, 22.886], [3.853, 6.98, 24.27], [9.054, 5.91, 15.013], [9.106, 9.638, 23.163], [3.757, 7.958, 20.567], [9.145, 5.248, 18.889], [5.631, 1.622, 20.895], [7.53, 2.634, 20.514], [1.841, 4.3, 17.325], [9.103, 5.828, 24.703], [0.355, 1.723, 24.273], [5.607, 9.641, 23.167], [4.522, 7.266, 15.325], [5.605, 5.832, 24.699], [0.793, 9.157, 18.868], [8.297, 0.153, 16.799], [6.429, 8.666, 16.463], [7.358, 0.255, 22.875], [5.605, 3.018, 24.647], [9.106, 3.015, 24.655], [2.105, 9.644, 23.164], [2.102, 8.271, 24.636], [0.354, 8.231, 22.683], [7.356, 6.977, 24.272], [0.354, 0.258, 22.877], [9.105, 4.387, 23.18], [7.365, 2.978, 22.694], [5.602, 8.272, 24.642], [8.792, 6.801, 20.192], [3.856, 8.232, 22.684], [6.581, 5.613, 18.669], [7.957, 2.136, 17.178], [2.038, 6.845, 20.778], [3.975, 4.151, 19.147], [5.489, 0.186, 19.47], [5.608, 6.867, 20.749], [7.36, 8.227, 22.686], [3.854, 5.504, 22.887], [8.04, 3.508, 18.693], [3.859, 0.258, 22.88], [5.605, 4.392, 23.177], [2.107, 3.017, 24.647], [5.627, 9.394, 21.058], [7.067, 9.209, 18.93], [6.927, 1.37, 18.737], [0.354, 6.979, 24.269], [5.684, 4.199, 20.945], [2.053, 5.28, 19.272], [9.104, 0.571, 24.693], [9.15, 1.536, 20.606], [7.357, 5.504, 22.886], [2.102, 4.39, 23.176], [3.857, 2.98, 22.69], [8.217, 7.623, 14.632], [0.438, 8.484, 17.195], [1.152, 3.068, 11.708], [2.307, 5.15, 10.591], [7.756, 9.13, 17.279], [3.856, 1.353, 19.046], [2.12, 0.125, 14.482], [3.827, 6.516, 19.057], [3.988, 9.886, 15.967], [0.391, 6.501, 18.956], [3.837, 9.366, 19.132], [6.927, 5.245, 11.66], [6.572, 2.261, 15.74], [0.976, 2.748, 17.252], [4.868, 8.841, 15.049], [4.306, 3.649, 15.81], [8.323, 4.516, 13.81], [1.827, 1.938, 16.137], [5.283, 5.463, 19.631], [1.441, 7.336, 16.619], [9.151, 8.06, 17.223], [5.199, 2.795, 14.812], [2.732, 5.602, 15.356], [2.057, 9.366, 21.041], [9.024, 5.394, 16.881]]}, "structure_after_r2SCAN": {"cell_angstrom": [10.5, 10.5, 30.0], "elements": "O O O O O Si Si O Si Si Si Si O O O O O O Si O O O Si O Si Si O Si Si O O O O O O Si O O O O Si O O O O Si Si Si O O O Si Si Si O O O O O O O Si O O O Si O O Si Si O O Hf Hf O Hf Hf O Hf O O O O O Hf O O O O Hf O O Hf Hf Hf Hf Hf O Hf O O Hf Hf O O O O O O O O Hf O O Hf O Hf O O O O O Hf O O Hf O O O O O Hf O O O O Hf O Hf O O O Hf O O V O O V O Sr O O O O O O V V O O O V O O V Sr O O", "tags": "1110001010101101001111000100110001011100111010110101001111011100011100002121211222111211111221211111222121112222222222212111111221222111211212221111111111111111111111111", "positions_angstrom": [[7.478, 0.705, 10.045], [2.56, 0.847, 11.697], [0.154, 8.576, 12.707], [3.056, 2.138, 5.419], [9.836, 2.84, 7.712], [6.588, 8.017, 8.669], [0.621, 7.012, 12.724], [6.633, 6.939, 7.465], [2.809, 8.245, 9.461], [5.746, 5.693, 6.977], [7.07, 4.074, 12.711], [9.728, 3.36, 6.158], [9.419, 9.585, 10.561], [3.958, 1.699, 13.768], [7.892, 8.933, 8.514], [3.612, 8.486, 10.824], [4.562, 0.267, 6.587], [6.863, 2.815, 7.652], [6.302, 6.767, 11.55], [1.713, 1.436, 20.891], [7.394, 2.664, 11.943], [6.291, 7.235, 10.02], [1.737, 2.535, 6.253], [1.404, 1.349, 7.329], [3.181, 6.99, 6.832], [1.038, 6.124, 10.11], [0.522, 5.616, 8.661], [4.098, 9.515, 7.453], [9.754, 9.783, 12.122], [6.152, 9.367, 14.048], [2.936, 9.624, 8.605], [5.341, 8.984, 8.342], [10.031, 4.957, 6.283], [0.121, 0.655, 12.298], [1.696, 6.51, 6.431], [1.1, 1.539, 11.334], [1.346, 7.725, 9.897], [4.882, 6.894, 12.324], [3.284, 7.019, 8.467], [5.412, 4.876, 8.338], [3.928, 1.662, 12.114], [0.626, 1.48, 9.804], [5.675, 3.889, 13.567], [1.871, 3.975, 7.021], [3.697, 3.132, 11.489], [6.883, 3.196, 6.057], [3.609, 7.909, 12.335], [2.406, 4.092, 11.872], [3.531, 8.483, 6.33], [2.517, 4.592, 13.336], [0.426, 2.668, 5.297], [7.498, 8.687, 13.552], [5.512, 3.273, 8.452], [0.095, 1.511, 8.285], [0.04, 6.212, 11.416], [0.156, 6.291, 14.099], [2.234, 7.132, 12.7], [-0.118, 3.917, 19.104], [6.562, 4.777, 5.928], [5.316, 0.984, 11.623], [8.484, 9.907, 13.099], [8.54, 10.173, 9.33], [9.449, 0.382, 8.187], [4.343, 6.039, 6.252], [8.344, 2.953, 5.45], [6.554, 1.745, 10.879], [5.778, 2.776, 9.924], [7.364, 7.768, 12.224], [0.892, 5.282, 7.123], [4.426, 1.811, 6.21], [4.299, 2.592, 7.633], [5.72, 2.302, 5.362], [6.97, 1.573, 24.24], [1.841, 0.078, 19.416], [1.717, 0.429, 24.659], [-0.103, 2.544, 20.574], [3.469, 1.58, 24.239], [3.682, 9.104, 13.416], [-0.077, 7.85, 20.456], [1.714, 5.683, 24.667], [-0.034, 2.833, 22.661], [8.717, 8.123, 24.608], [1.728, 3.996, 20.954], [8.669, 3.973, 21.01], [3.488, 2.639, 20.56], [5.221, 0.429, 24.662], [0.642, 1.558, 18.588], [0.317, 9.759, 16.12], [9.479, 2.651, 16.634], [7.027, 8.027, 20.62], [8.748, 9.043, 21.017], [-0.036, 5.358, 22.852], [3.464, 6.833, 24.237], [8.908, 5.917, 14.991], [8.717, 9.491, 23.13], [3.386, 7.853, 20.525], [8.792, 5.162, 18.831], [5.259, 1.505, 20.879], [7.159, 2.523, 20.479], [1.456, 4.286, 17.289], [8.714, 5.681, 24.67], [-0.034, 1.576, 24.24], [5.218, 9.494, 23.134], [4.237, 7.276, 15.269], [5.216, 5.685, 24.666], [0.427, 9.102, 18.823], [7.961, 0.093, 16.802], [6.156, 8.572, 16.409], [6.969, 0.108, 22.842], [5.216, 2.871, 24.614], [8.717, 2.868, 24.622], [1.716, 9.497, 23.131], [1.713, 8.124, 24.603], [-0.034, 8.084, 22.65], [6.967, 6.83, 24.239], [-0.034, 0.111, 22.844], [8.716, 4.24, 23.147], [6.976, 2.831, 22.661], [5.213, 8.125, 24.609], [8.341, 6.672, 20.121], [3.467, 8.085, 22.651], [6.1, 5.467, 18.538], [7.622, 2.076, 17.164], [1.667, 6.732, 20.768], [3.559, 4.05, 19.123], [5.114, 0.102, 19.45], [5.228, 6.746, 20.688], [6.971, 8.08, 22.652], [3.466, 5.357, 22.854], [7.667, 3.439, 18.67], [3.47, 0.111, 22.846], [5.216, 4.245, 23.144], [1.718, 2.87, 24.614], [5.232, 9.269, 21.019], [6.707, 9.122, 18.904], [6.535, 1.294, 18.69], [-0.035, 6.832, 24.236], [5.293, 4.086, 20.895], [1.665, 5.195, 19.274], [8.715, 0.424, 24.66], [8.779, 1.42, 20.515], [6.968, 5.357, 22.853], [1.714, 4.244, 23.143], [3.468, 2.833, 22.657], [8.126, 7.658, 14.639], [0.102, 8.503, 17.135], [1.1, 3.071, 11.764], [2.247, 5.161, 10.618], [7.437, 9.07, 17.283], [3.49, 1.269, 19.023], [1.941, 0.133, 14.461], [3.424, 6.428, 19.01], [3.799, 9.901, 15.924], [0.01, 6.423, 18.965], [3.459, 9.28, 19.107], [6.802, 5.234, 11.621], [6.306, 2.264, 15.688], [0.638, 2.714, 17.194], [4.685, 8.831, 15.031], [4.085, 3.711, 15.776], [8.162, 4.551, 13.793], [1.49, 1.964, 16.032], [4.875, 5.349, 19.578], [1.083, 7.307, 16.618], [8.84, 8.031, 17.223], [4.97, 2.855, 14.766], [2.475, 5.598, 15.39], [1.66, 9.238, 20.999], [8.725, 5.373, 16.84]]}, "run_times": ["melt and quench of 2 cells with the learned potential PET-MAD, 64 runs (169 atoms): 2,301 to 7,429 s each on 4 vCPUs (AMD EPYC, Intel Xeon).", "r²SCAN relaxation, 128 runs (169 atoms): 111 to 795 s each on 16 vCPUs (AMD EPYC, Intel Xeon).", "HSE06 single point, 4 runs (169 atoms): 723 to 1,147 s each on 16 vCPUs (AMD EPYC, Intel Xeon)."]}